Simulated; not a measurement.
{"formula": "BeZnGe2As4", "space_group": "I-42m", "property": "point defect", "of": {"defect": "Sm on Zn's site"}, "method": {"name": "HSE06 supercell at one k-point, with the atoms held where r²SCAN left them after a search in PBEsol, and corrected for its size, with the 4f electrons of Sm held in the core, as many as Sm³⁺ has", "program": "VASP 6.6.1, with our DFT code for the band gap and the permittivities, and pydefect 0.10.1 for the correction", "known_error": "This sort of defect wasn't checked systematically, but donors' levels deeper than 0.1 eV were 0.3 eV from measured ones on average, and anion vacancies' 0.5 eV; any level at which the 4f shell of Sm gains or loses an electron is missing, and so is any charge that needs one; those tests had no host whose gap r²SCAN closes."}, "notes": ["Charges from +1 to −3 were calculated, in a supercell of 48 atoms whose images lie 10.3 Å apart. There, at one mean-value k-point, away from Γ, VASP relaxed 21 defect structures with PBEsol, and then, with r²SCAN, the best at each charge that the defect held. A relaxation stops, often at its first step in the second functional, once it is predicted to gain under 4 meV more in the first or 8 meV in the second, and that gain is counted. One that runs out of steps may have up to 50 meV left. The size correction (after Kumagai and Oba) uses a static permittivity of 12.9 to 13.2 by axis, from our DFT code's perturbation theory with r²SCAN. That functional gives this crystal a direct gap of only 0.35 eV, so the permittivity is a rough one, from a coarse k-mesh that avoids the points of high symmetry.", "A shallow level's depth isn't the hybrid's own, since the model takes its mass and permittivity from the study in r²SCAN."], "caution": "Some of these results are doubtful; see the notes after them.", "values": {"host_band_gap_eV": 0.46, "stable_charges": [1, 0], "transition_levels": [{"charges": "+1/0", "above_valence_band_eV": 0.45, "below_conduction_band_eV": 0.01, "kind": "shallow donor"}]}, "structure": {"cell": {"a": 5.536, "c": 10.987}, "sites": [["Be", "2a", 0, 0, 0], ["Zn", "2b", 0, 0, 0.5], ["Ge", "4d", 0, 0.5, 0.25], ["As", "8i", 0.2367, 0.2367, 0.1157]], "relaxed_in": "r²SCAN", "starting_structure": "a calculated one from the Alexandria database"}, "ground_state": {"method": "r²SCAN", "program": "our DFT code", "energy_above_hull_meV_per_atom": 15, "magnetic_order": "none"}, "notes_on_the_results": {"notes": ["VASP then ran HSE06 on two of the defect's structures and on the perfect cell, with the atoms held. Those are the states that were stable in r²SCAN or might become so, and the hybrid hasn't tested any other charge. The valence-band top is the perfect cell's highest level, moved by r²SCAN's step from its k-point to the true top, and the gap of 0.5 eV is HSE06's by our DFT code.", "As the Fermi level rises through the gap, the defect's charge goes from +1 to 0. (+1/0) is shallow: no deeper state of its electron was found, and a hydrogen-like model with a calculated band mass of 0.14 free-electron masses binds it by roughly 0.011 eV. No negative state was found to be stable in the gap.", "Counting from the valence-band top, the study from r²SCAN's energies, in the same gap, has (+1/0) shallow, about 0.011 eV from the conduction-band bottom by a hydrogen-like model.", "At a charge of +1, it has 4 As at 2.67 to 3.16 Å, 1 Be at 3.19 Å and 2 Ge at 3.24 Å, where Zn had 4 As at 2.42 Å, and lies 1.0 Å off the site.", "The 4f electrons of Sm are held in the core, so any band edge, level or trapping that they would bring is left out. At a charge of −1 the extra electrons spread widely from each of the search's usual starting structures that settled in PBEsol, whose conduction band lies too low. So four distorted starting structures were relaxed again at a k-point where that band lies 0.12 eV higher. The lowest structure that kept those electrons localised gave no such state back at the usual k-point, with its atoms held. A DX centre isn't ruled out.", "With so narrow a gap in r²SCAN the bands are far from parabolic, so the band mass is rough, and so is a shallow level's depth. Only the nearest neighbours are listed, so longer bonds may be left out.", "The remaining notes are on the crystal's structure and ground state.", "In r²SCAN, a gap as narrow as this crystal's is often half the real one, or less."]}, "run_times": {"this_property": ["Our DFT code, r²SCAN single point, 2 runs (8 atoms): 6 s (75 k-points) and 9 s (245 k-points) on 4 vCPUs (AMD EPYC).", "Our DFT code, r²SCAN single point with band energies, 4 runs (8 atoms, 147 k-points): from 8 s (bands at 7 k-points) to 17 s (bands at 90 k-points) on 4 vCPUs (AMD EPYC), summing to 41 s.", "Our DFT code, HSE06 single point with band energies, 2 runs (8 atoms, 5×5×5 k-mesh, bands at 3 k-points): 78 to 80 s each on 16 vCPUs (AMD EPYC).", "Our DFT code, r²SCAN DFPT permittivity and Born charges with their ground state (8 atoms, 75 k-points): 11 min on 4 vCPUs (AMD EPYC).", "Our DFT code, r²SCAN DFPT Γ-point phonons with their ground state (8 atoms, 75 k-points): 7.8 min on 16 vCPUs (AMD EPYC).", "pydefect, finite-size charge corrections, 24 runs: 2 to 4 s each on 4 vCPUs (AMD EPYC), summing to 69 s.", "Its runs, timed or not, include those on the perfect crystal, and the semilocal search for the defect's structures."]}}